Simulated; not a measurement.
{"formula": "Mn2ZrF8·6H2O", "space_group": "C2/c", "property": "Bader charges", "method": {"name": "r²SCAN+U+rVV10 (U = 1.7 eV on Mn), with Bader's analysis of the density", "program": "our DFT code", "known_error": "In our tests on over 100 crystals, our DFT code's and VASP's mean charges of an element differed by 0.01 e in the median, and by about 0.3 e at most, in perchlorates, where our DFT code's match a calculation with all the electrons."}, "notes": ["A Bader charge is not an oxidation state: in a salt it's usually smaller, and in an alloy it also counts how the atoms share the space.", "Our own script averages the atoms' charges, and gives any maximum of the density on a bond between two like atoms of a non-metal or metalloid to those atoms.", "The remaining notes are on the crystal's structure and ground state.", "In our tests on five chlorides and bromides, the gap in r²SCAN with a U was up to 1.5 eV too narrow. We have tested no fluoride, whose gap may be several eV too narrow.", "r²SCAN+U+rVV10 can choose the wrong magnetic order, or give one to a crystal that really has none."], "structure": {"cell": {"a": 11.174, "b": 8.061, "c": 12.487, "beta": 111.44}, "sites": [["Mn", "8f", 0.1784, 0.1101, 0.2131], ["Zr", "4e", 0, 0.7652, 0.25], ["O", "8f", 0.0384, 0.2996, 0.1075], ["O", "8f", 0.1868, 0.2231, 0.3678], ["O", "8f", 0.2001, 0.0222, 0.0572], ["H", "8f", 0.0495, 0.3104, 0.0332], ["H", "8f", 0.0624, 0.4075, 0.1463], ["H", "8f", 0.1073, 0.2397, 0.3829], ["H", "8f", 0.1297, 0.0267, 0.982], ["H", "8f", 0.2256, 0.4202, 0.9503], ["H", "8f", 0.2365, 0.325, 0.396], ["F", "8f", 0.0042, 0.0285, 0.8565], ["F", "8f", 0.0883, 0.3202, 0.9189], ["F", "8f", 0.1155, 0.4316, 0.7299], ["F", "8f", 0.1906, 0.1447, 0.7892]], "relaxed_in": "r²SCAN+U+rVV10 (U = 1.7 eV on Mn)", "starting_structure": "a calculated one from the Materials Project"}, "values": {"mean_charges_e": {"Mn": 1.64, "Zr": 2.89, "O": -1.28, "H": 0.65, "F": -0.79}, "mean_basin_volumes_Å3": {"Mn": 10.0, "Zr": 9.3, "O": 16.8, "H": 1.6, "F": 13.8}}, "ground_state": {"method": "r²SCAN+U+rVV10", "program": "our DFT code", "energy_above_hull_meV_per_atom": 0, "magnetic_order": "antiferromagnetic"}, "run_times": {"this_property": ["Our DFT code, r²SCAN+U+rVV10 single point with Bader charges (58 atoms, 72 k-points, spin-polarised): 2.3 min on 16 vCPUs (AMD EPYC)."]}}